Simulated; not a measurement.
{"formula": "Cs3NbPo4", "space_group": "I-43m", "property": "effective masses", "method": {"name": "r²SCAN+rVV10 without spin–orbit coupling or phonons, as the bare bands' conductivity masses, averaged over each edge's carriers at 300 K", "program": "The DFT code and BoltzTraP2 26.3.1", "known_error": "Without spin–orbit coupling, masses in compounds of Tl, Pb, Bi, Po or At can be far off, and in our tests on two lead chalcogenides were about four times the measured ones or more."}, "notes": ["The distance to the next band is the least at one k-point, among the states within 0.1 eV of the edge.", "Spin–orbit coupling on its heavy atoms can change the masses markedly.", "Spin–orbit coupling splits a degenerate valence top, and in our tests on nine cubic crystals made the holes' density-of-states mass 1.8 times lighter.", "The remaining notes are on the crystal's structure and ground state.", "Nearly all the compounds of Po from which the hull is built are copies of like elements' compounds, so a missing competing phase is likelier than usual.", "Without spin–orbit coupling, the gap in r²SCAN+rVV10 of a compound of Pb, Bi or Po can be far wider than the real one, as it is in PbTe and Bi₂Te₃.", "With spin–orbit coupling a gap in r²SCAN+rVV10 is usually too narrow, so it needn't be nearer the real one than the gap without."], "values": {"electron_mass_mₑ": 0.96, "electron_density_of_states_mass_mₑ": 1.5, "effective_density_of_conduction_states_at_300_K_per_cm3": 4.6e+19, "conduction_bottom_at": "H", "distance_to_the_next_conduction_band_eV": 0.0, "hole_mass_mₑ": 1.1, "hole_density_of_states_mass_mₑ": 2.2, "effective_density_of_valence_states_at_300_K_per_cm3": 7.9e+19, "valence_top_at": "H", "distance_to_the_next_valence_band_eV": 0.0}, "structure": {"cell": {"a": 9.22}, "sites": [["Cs", "6b", 0, 0.5, 0.5], ["Nb", "2a", 0, 0, 0], ["Po", "8c", 0.1699, 0.1699, 0.1699]], "relaxed_in": "r²SCAN+rVV10", "starting_structure": "a guess, made by putting other elements into another crystal's structure, with its cell estimated from like compounds, by learned potentials and a fit to DFT's volumes"}, "ground_state": {"method": "r²SCAN+rVV10", "program": "dft", "energy_above_hull_meV_per_atom": 34, "magnetic_order": "none"}, "notes_on_the_results": {"notes": ["Two bands meet at the conduction bottom, to within 5 meV.", "Three bands meet at the valence top, to within 5 meV."]}, "run_times": {"this_property": ["r²SCAN+rVV10 single point with band energies, 2 runs (8 atoms, 3×3×3 k-mesh): 14 s (bands at 16 k-points) and 21 s (bands at 37 k-points) on 4 vCPUs (AMD EPYC).", "r²SCAN+rVV10 single point with band energies, 3 runs (8 atoms, 3×3×3 k-mesh): from 20 s (bands at 59 k-points) to 1.9 min (bands at 320 k-points) on 16 vCPUs (Intel Xeon), summing to 4.2 min.", "BoltzTraP2, band interpolation and Boltzmann transport (8 atoms, 5 bands, 92 irreducible k-points): 3 s on 4 vCPUs (Intel Xeon).", "Together these used 70 vCPU-minutes."]}}